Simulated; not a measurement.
{"formula": "Ca3P", "space_group": "P2_1/m", "property": "plasma frequency and Fermi velocity", "method": {"name": "r²SCAN+rVV10", "program": "The DFT code and BoltzTraP2 26.3.1", "known_error": "In our tests on 28 metals, its plasma frequencies missed the measured ones by 13% in the median and were mostly too high, most of all in the magnets Fe and FeSn, at 1.7 and 2.6 times the measured."}, "notes": ["BoltzTraP2 interpolated the bands from 306 irreducible k-points. The sums over the Fermi surface are at 300 K, without spin–orbit coupling. The plasma frequency is Drude's, unscreened. All electrons are taken to have one mean free path λ, which isn't calculated. Correlations that make electrons heavier are left out.", "These are the figures of the magnetic order that is given, and can change much with that order."], "caution": "The crystal's structure or ground state is in some doubt; see the notes after the results.", "values": {"plasma_frequency_eV": 1.56, "rms_fermi_velocity_1e5_m_per_s": 3.13, "resistivity_times_mean_free_path_1e-16_ohm_m2": 67.9, "lowest_plasma_frequency_eV": 1.31, "highest_plasma_frequency_eV": 1.77, "resistivity_times_mean_free_path_along_best_axis_1e-16_ohm_m2": 45.9, "resistivity_times_mean_free_path_along_worst_axis_1e-16_ohm_m2": 102}, "structure": {"cell": {"a": 7.142, "b": 3.879, "c": 9.905, "beta": 107.23}, "sites": [["Ca", "2e", 0.0329, 0.25, 0.3145], ["Ca", "2e", 0.5732, 0.25, 0.3468], ["Ca", "2e", 0.713, 0.25, 0.9725], ["P", "2e", 0.2841, 0.25, 0.8121]], "relaxed_in": "r²SCAN+rVV10", "starting_structure": "a calculated one from the Alexandria database"}, "ground_state": {"method": "r²SCAN+rVV10", "program": "dft", "energy_above_hull_meV_per_atom": 96, "magnetic_order": "antiferromagnetic"}, "notes_on_the_results": {"notes": ["The plasma frequency is 1.77 eV along b, 1.56 at 4° from the normal to the ab plane and 1.31 at 4° from a, with a root mean square of 1.56. On their own k-mesh, these sums have 0.31 states per eV and atom at the Fermi level.", "The resistivity times λ is 45.9 × 10⁻¹⁶ Ω m² along b, 79.7 at 2° from the normal to the ab plane and 102 at 2° from a, with a harmonic mean of 67.9.", "The remaining notes are on the crystal's structure and ground state.", "DFT often gives a metal weak moments that the real one lacks, so this one's may not be real."]}, "run_times": {"this_property": ["r²SCAN+rVV10 single point with band energies, 5 runs (16 atoms, 168 k-points, spin-polarised): from 24 s (bands at 46 k-points) to 92 s (bands at 306 k-points) on 16 vCPUs, summing to 4.1 min.", "BoltzTraP2, band interpolation and Boltzmann transport, 3 runs (16 atoms, 16 bands): from 3 s (46 irreducible k-points) to 4 s (306 irreducible k-points) on 4 vCPUs (AMD EPYC), summing to 11 s.", "Together these used 67 vCPU-minutes."]}}